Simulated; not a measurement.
{"formula": "Mg2Mn3O8", "space_group": "C2/m", "property": "electric field gradients and quadrupole couplings", "method": {"name": "r²SCAN+U (U = 1.7 eV on Mn)", "program": "dft", "known_error": "In our tests on 74 crystals, none a known magnet or with a U, 83 quadrupole couplings lay typically 10% from the measured ones, but small ones can be far off, and in four salts with nearly degenerate d orbitals Fe's Mössbauer splittings were mostly 1.6 to 3 times too large."}, "notes": ["The gradients are for atoms at rest. Vzz is the tensor's principal value of largest size. A coupling is the size of eQVzz/h, for the isotope's tabulated quadrupole moment Q (Stone, IAEA, INDC(NDS)-0833, 2021). A site's number counts its element's sites in the structure's order.", "The gradients are those of the magnetic state, whose order, uneven filling of the orbitals or slight distortion can give a site a gradient or an asymmetry that the structure's symmetry forbids. Where it makes a site's atoms differ, the largest is given. An NQR line leaves out the hyperfine field of that order, which would split it.", "The remaining notes are on the crystal's structure and ground state.", "In our tests on oxides, the gap in r²SCAN with a U missed measured ones by 0.5 eV on average, and was about as often too wide as too narrow.", "r²SCAN+U can choose the wrong magnetic order, or give one to a crystal that really has none."], "caution": "Some of these results are doubtful; see the notes after them.", "values": {"sites": {"Mg": {"Vzz_1e21_V_per_m2": 1.14, "asymmetry": 0.86, "isotope": "25Mg", "quadrupole_coupling_size_MHz": 5.49, "highest_NQR_line_MHz": 1.49}, "Mn1": {"Vzz_1e21_V_per_m2": 2.43, "asymmetry": 0.74, "Vzz_axis": "at 18° to its shortest bond (to O)", "isotope": "55Mn", "quadrupole_coupling_size_MHz": 19.4, "highest_NQR_line_MHz": 5.36}, "Mn2": {"Vzz_1e21_V_per_m2": 1.64, "asymmetry": 0.61, "Vzz_axis": "at 47° to its shortest bond (to O)", "isotope": "55Mn", "quadrupole_coupling_size_MHz": 13.1, "highest_NQR_line_MHz": 3.7}, "O1": {"Vzz_1e21_V_per_m2": -3.25, "asymmetry": 0.0, "isotope": "17O", "quadrupole_coupling_size_MHz": 2.01, "highest_NQR_line_MHz": 0.603}, "O2": {"Vzz_1e21_V_per_m2": -8.58, "asymmetry": 0.27, "isotope": "17O", "quadrupole_coupling_size_MHz": 5.31, "highest_NQR_line_MHz": 1.57}, "O3": {"Vzz_1e21_V_per_m2": -7.21, "asymmetry": 0.31, "isotope": "17O", "quadrupole_coupling_size_MHz": 4.46, "highest_NQR_line_MHz": 1.32}}}, "structure": {"cell": {"a": 10.092, "b": 5.678, "c": 4.829, "beta": 107.95}, "sites": [["Mg", "4i", 0.279, 0, 0.8577], ["Mn", "2a", 0, 0, 0], ["Mn", "4h", 0, 0.2604, 0.5], ["O", "4i", 0.1036, 0, 0.4016], ["O", "4i", 0.3932, 0, 0.5777], ["O", "8j", 0.1133, 0.2268, 0.8921]], "relaxed_in": "r²SCAN+U (U = 1.7 eV on Mn)", "starting_structure": "a calculated one from the Materials Project"}, "ground_state": {"method": "r²SCAN+U", "program": "dft", "energy_above_hull_meV_per_atom": 6, "magnetic_order": "antiferromagnetic"}, "notes_on_the_results": {"notes": ["By Löwdin's projections, Mn1's d orbitals hold 4.97 electrons, and dxy + dx²−y² − (dxz + dyz)/2 − dz² is +0.04, with z along the axis of Vzz; Mn2's d orbitals hold 4.99 electrons, and dxy + dx²−y² − (dxz + dyz)/2 − dz² is 0.00, with z along the axis of Vzz. These counts move charge from anions to cations, so they compare only between sites with like neighbours, and to about 0.03 electron. A positive imbalance makes Vzz more positive, but uneven p orbitals, which aren't counted, often outweigh it.", "Where the asymmetry is near 1, Vzz's sign and axis say little.", "The remaining notes are on the crystal's structure and ground state.", "The crystal lies 6 meV per atom above another structure of this formula, one built by analogy with a form of Ca₂Pt₃O₈, in space group R-3m."]}, "run_times": {"this_property": ["r²SCAN+U single point with electric field gradients (26 atoms, 192 k-points, spin-polarised): 77 s on 16 vCPUs (AMD EPYC).", "r²SCAN+U single point (26 atoms, 192 k-points, spin-polarised): 82 s on 16 vCPUs (AMD EPYC).", "Together these used 42 vCPU-minutes."]}}